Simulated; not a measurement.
{"reaction": "[La(HO₂)₂(H₂O)₅]⁺ + HO₂⁻ ⇌ [La(HO₂)₃(H₂O)₃] + 2 H₂O", "what": "Binding of HO₂⁻, to give La(III) with 3 × peroxide, at a net charge of 0", "ligand": {"name": "peroxide", "as_a_neutral_molecule": "H₂O₂", "SMILES_without_its_movable_protons,_and_with_its_donors_numbered": "[O-:1][O-:2]"}, "about": "An equilibrium in water at 25 °C and infinite dilution, of the sort that decides what wet etches, cleans and polishes dissolve and keep in solution. A complex here has one central atom, and is given in its lowest form found, with whatever number of bound waters that has. Ions and ligands are crossed to fill series, so many of these species would really precipitate, polymerise or react further, or form too slowly to be seen, and none of that is considered.", "series": ["Binding of HO₂⁻, to give M(III) with 3 × peroxide, at a net charge of 0", "Binding of L, with a charge of −1, to give La(III) with 3 × L, at a net charge of 0", "Binding of HO₂⁻, to give La(III) with n × peroxide, at a net charge of +3 − n"], "method": {"solvent": "There are two models of the water, both inside a continuum. The fuller one gives each solute 12 explicit outer waters, beyond any that are bound to its centre. The other has no outer waters. The continuum has no hydrogen bonds, and hydrates small or highly charged ions too weakly, so without outer waters a reaction that neutralises charge is often too favourable by many powers of ten.", "structures": "The learned potential OrbMol-v2, with a cheap continuum and corrections from DFT, searched the number of bound waters, the donors, the protons' places, the shape and the conformation. The lowest forms were then relaxed in B3LYP-D4 by PySCF, in C-PCM water with SMD's radii, with def2-SVP on H to F, def2-TZVP on heavier atoms (less the main groups' f functions), and diffuse functions on N, chalcogens and halogens. They were ranked by their free energy in ωB97M-V, the main method, less 8 kJ/mol for each bound water, which is our estimate of its gain from outer waters. The lowest was given outer waters, as were any close second and any likely form with one or two more bound waters, which may last only among outer ones. The lowest of those was then taken, by that method and the potential's vibrations, or by DFT's own where those were in doubt. It's used in every method. The model with no outer waters uses the form from which that cluster was begun, which needn't be its own lowest. Except under its clusters, a species is described below as it is with no outer waters.", "outer_waters": "The learned potential searched about 250 arrangements of the outer waters on that form, and B3LYP-D4 relaxed the whole of the likeliest cluster in which the solute keeps its protons and ligands. Its vibrations are from one-sided differences of DFT's forces, less the potential's estimate of their anharmonic error. A solute X has the chemical potential of X(H₂O)₁₂, less that of (H₂O)₁₂ at a twelfth of the liquid's concentration. One minimum so stands for the liquid's many arrangements. Bound waters may come off as it relaxes, which leaves more than 12 outer ones, and those further ones are subtracted at water's own chemical potential. The solute's conformation isn't searched again among the waters, so it may keep an inner hydrogen bond that they would really open. A free ligand, or an ion with only water's ligands, usually has the mean of two or three independent searches. Any CCSD(T) value with outer waters is ωB97M-V's, plus what CCSD(T) changes in the reaction without them, in which each proton is for this counted as H₃O⁺ less H₂O. There is none if a species has another form among the waters.", "free_energies": "All methods share the terms for nuclear motion: a rigid rotor with B3LYP-D4's unscaled harmonic vibrations, from differences of its forces, with Grimme's free-rotor entropy for modes under about 100 cm⁻¹. Small imaginary wavenumbers, which waters' nearly free turns often give, count as real. The terms include the spin's multiplicity and the symmetry number, which for a complex and its clusters is that of its donors on the nearest ideal polyhedron, halved if it's chiral and its ligand isn't. A linear complex has the whole molecule's, if that is larger. Other forms, conformers and orbital degeneracy aren't counted. Solutes are at 1 mol/L, and water is the pure liquid.", "stand_ins": "So it searched again, with a closed-shell element standing in for the centre, for the forms and outer waters of [La(HO₂)₂(H₂O)₅]⁺, and for the forms and outer waters of [La(HO₂)₃(H₂O)₃]. DFT relaxed both results with the real element, and the second was taken if it was clearly lower or a new form.", "energies": "Final energies are single points by PySCF, in the def2-TZVPD basis with density fitting, in SMD's continuum of water at 25 °C, with SMD18's radii for Br and I and at least 2 Å for each metal. Elements past Kr have def2's scalar-relativistic core potentials, and there is no other relativity, no spin–orbit coupling and no counterpoise correction. The second continuum is C-PCM, with 1.2 times the van der Waals radii (1.32 Å for H, and at least 2.4 Å for metals) and no surface tensions. The values in a vacuum are on the same structures. There most ions with two or more negative charges don't bind their last electrons, which only the basis holds in.", "water": "With outer waters, a water molecule's chemical potential is the step from (H₂O)₁₂ to (H₂O)₁₃, by the means of about 16 searches of each. Without them, it's that of one molecule in the continuum, at 55.34 mol/L.", "properties": "Charges, spins and Wiberg's bond orders are of ωB97M-V's orbitals in SMD, in intrinsic atomic orbitals that are built on the free atoms' Hartree–Fock orbitals. The frontier levels are that calculation's too, where the lowest empty one is often a diffuse state, and the dipole is about the centre of mass.", "tests": "Of 464 species that were searched again with twice the starts, 13 came out over 14 kJ/mol lower with outer waters, which is 2.5 powers of ten in a constant, and 13 as much higher. The largest fall was 25 kJ/mol. Of 925 searches of outer waters on ions that had several, 1 ended over 25 kJ/mol above their middle one, or the lower of two. Such a stray is left out, but wouldn't be noticed in a complex with a ligand, which nearly always has only one. In 189 reactions with no outer waters, ωB97M-V/def2-QZVPPD was 2.9 kJ/mol from the main method on average (4.2% of their free energies' mean size). In 189 reactions with no outer waters, ωB97M-V by Psi4 was 0.9 kJ/mol from the main method on average (1.3% of their free energies' mean size).", "runs": "The runs below include those on rival forms, whose warnings needn't apply to the forms that are used."}, "results": [{"model": "with 12 outer waters", "equation": "[La(HO₂)₂(H₂O)₅]⁺ + HO₂⁻ ⇌ [La(HO₂)₃(H₂O)₃] + 2 H₂O", "known_error": "Against 553 binding constants that were measured, or follow from measured constants, ωB97M-V's values with 12 outer waters were 2.5 powers of ten off on average (50% of their mean size), with a mean error of +1.8. The other methods' average misses were: PBE0-D3(BJ) 3.3, r²SCAN-D4 2.9, CCSD(T) 2.5 (on 131). Between like-charged cases that differ only in the ion or the ligand, the 2741 changes were off by 67% of their measured mean size, and 92% of the 1754 of a power of ten or more had the right sign. Within one oxidation state, the 2708 changes were off by 67% of their measured mean size, and 92% of the 1736 of a power of ten or more had the right sign. The check of ωB97M-V, whose marks were 2 powers of ten, 50% and 85%, was missed. For the 172 with a ligand that we class, like this one, as binding by two donors, the mean error was +2.3, with a standard deviation of 1.8. For the 47 with this case's charges, the mean error was +0.0, with a standard deviation of 2.1. For the 10 with this ion, the mean error was +0.7, with a standard deviation of 3.6. Too few have this ligand to give an error for those.", "scatter": "Independent searches of one solute's outer waters scatter by about 6 kJ/mol, which here is a standard deviation of about 1.5 in the value.", "log₁₀ K of binding": {"ωB97M-V": 1.7, "PBE0-D3(BJ)": 2.8, "r²SCAN-D4": 1.7}, "agreement": "The 3 methods agree in sign, and span 1.1, or 65% of ωB97M-V's value. They share the structures and the model of the water, whose errors aren't in that spread."}, {"model": "with no outer waters", "equation": "[La(HO₂)₂(H₂O)₅]⁺ + HO₂⁻ ⇌ [La(HO₂)₃(H₂O)₃] + 2 H₂O", "known_error": "Against 553 binding constants that were measured, or follow from measured constants, ωB97M-V's values with no outer waters were 9.3 powers of ten off on average (185% of their mean size), with a mean error of +9.3. The other methods' average misses were: PBE0-D3(BJ) 10.0, r²SCAN-D4 10.1, LC-ωPBE-D3(BJ) 10.4, CCSD(T) 9.1 (on 188). Between like-charged cases that differ only in the ion or the ligand, the 2741 changes were off by 121% of their measured mean size, and 93% of the 1754 of a power of ten or more had the right sign. Within one oxidation state, the 2708 changes were off by 120% of their measured mean size, and 93% of the 1736 of a power of ten or more had the right sign. The check of ωB97M-V, whose marks were 2 powers of ten, 50% and 85%, was missed. For the 172 with a ligand that we class, like this one, as binding by two donors, the mean error was +9.8, with a standard deviation of 4.6. For the 47 with this case's charges, the mean error was +7.4, with a standard deviation of 4.2. For the 10 with this ion, the mean error was +6.9, with a standard deviation of 5.5. Too few have this ligand to give an error for those.", "log₁₀ K of binding": {"ωB97M-V": 8.6, "PBE0-D3(BJ)": 8.8, "r²SCAN-D4": 9.2, "LC-ωPBE-D3(BJ)": 8.6}, "agreement": "The 4 methods agree in sign, and span 0.6, or 7% of ωB97M-V's value. They share the structures and the model of the water, whose errors aren't in that spread.", "in_another_continuum": {"ωB97M-V in C-PCM": 15.0}}], "free_energy's_parts_kJ_per_mol": {"ωB97M-V energy in a vacuum": -557.6, "ωB97M-V SMD solvation": 518.4, "B3LYP-D4 nuclear motion, with spin and symmetry": -10.2, "total with no outer waters": -49.3, "ωB97M-V change to the model with outer waters": 39.9, "total with 12 outer waters": -9.4}, "species": [{"species": "[La(HO₂)₂(H₂O)₅]⁺", "spin": "singlet", "coordination_number": 9, "shape": "distorted tricapped trigonal prismatic", "bonds_to_the_centre": [{"donor": "O of HO₂", "B3LYP-D4_lengths_Å": [2.426, 2.467], "ωB97M-V_bond_orders": [0.44, 0.37]}, {"donor": "OH of HO₂", "B3LYP-D4_lengths_Å": [2.63, 2.684], "ωB97M-V_bond_orders": [0.22, 0.19]}, {"donor": "H₂O", "B3LYP-D4_lengths_Å": [2.66, 2.665, 2.668, 2.688, 2.76], "ωB97M-V_bond_orders": [0.24, 0.24, 0.24, 0.23, 0.2]}], "ωB97M-V_charges_e": {"La": 1.67, "HO₂, on average": -0.63, "H₂O, on average": 0.12}, "the_ligands'_movable_protons_are_on": {"O, bound to the centre": 2}, "most_positive_proton": {"on": "O", "ωB97M-V_charge_e": 0.426, "B3LYP-D4_bond_length_Å": 0.97}, "ωB97M-V_levels_eV": {"highest filled": -9.378, "lowest empty": 0.376}, "ωB97M-V_dipole_D": 17.18, "ωB97M-V_SMD_solvation_energy_kJ_per_mol": -508.0, "B3LYP-D4_zero_point_energy_kJ_per_mol": 391.9, "symmetry_number": 0.5, "searched": {"relaxations by the learned potential": 1056, "constitutions ranked by DFT": 182, "forms that DFT began to relax": 31}, "other_forms": [{"form": "[La(HO₂)₂(H₂O)₄]⁺", "spin": "singlet", "shape": "dodecahedral", "donors": {"O of HO₂": 2, "OH of HO₂": 2, "H₂O": 4}, "the_ligands'_movable_protons_are_on": {"O, bound to the centre": 2}, "free_energy_above_it_with_no_outer_waters_kJ_per_mol": {"ωB97M-V": -5.4, "PBE0-D3(BJ)": -8.4, "r²SCAN-D4": -2.2, "LC-ωPBE-D3(BJ)": -9.9}}, {"form": "[La(HO₂)₂(H₂O)₆]⁺", "spin": "singlet", "shape": "capped square antiprismatic", "donors": {"O of HO₂": 2, "OH of HO₂": 1, "H₂O": 6}, "the_ligands'_movable_protons_are_on": {"O": 1, "O, bound to the centre": 1}, "free_energy_above_it_with_no_outer_waters_kJ_per_mol": {"ωB97M-V": 18.3, "PBE0-D3(BJ)": 18.6, "r²SCAN-D4": 15.7, "LC-ωPBE-D3(BJ)": 22.2}}], "forms_compared_with_outer_waters": {"about": "Each is from its own search, and as DFT left it. Their free energies are by ωB97M-V and the learned potential's vibrations, and are unsure by about 10 kJ/mol. ", "forms": [{"form": "[La(HO₂)₂(H₂O)₅]⁺", "spin": "singlet", "shape": "tricapped trigonal prismatic", "donors": {"O of HO₂": 2, "OH of HO₂": 2, "H₂O": 5}, "the_ligands'_movable_protons_are_on": {"O, bound to the centre": 2}, "free_energy_kJ_per_mol": 0}, {"form": "[La(HO₂)₂(H₂O)₄]⁺", "spin": "singlet", "shape": "dodecahedral", "donors": {"O of HO₂": 2, "OH of HO₂": 2, "H₂O": 4}, "the_ligands'_movable_protons_are_on": {"O, bound to the centre": 2}, "free_energy_kJ_per_mol": 9}, {"form": "[La(HO₂)₂(H₂O)₅]⁺", "spin": "singlet", "shape": "square antiprismatic", "donors": {"O of HO₂": 2, "OH of HO₂": 1, "H₂O": 5}, "the_ligands'_movable_protons_are_on": {"O": 1, "O, bound to the centre": 1}, "free_energy_kJ_per_mol": 13}]}, "its_clusters_with_outer_waters": [{"hydrogen_bonds_given_to_the_outer_waters": 11, "hydrogen_bonds_taken_from_them": 6, "ωB97M-V_charge_on_them_e": 0.24, "B3LYP-D4_bonds_to_the_centre_Å": {"O of HO₂": [2.453, 2.507], "OH of HO₂": [2.623, 2.657], "H₂O": [2.637, 2.685, 2.699, 2.699, 2.727]}, "ωB97M-V_chemical_potential_less_that_with_no_outer_waters_kJ_per_mol": -29.7}]}, {"species": "HO₂⁻", "spin": "singlet", "the_ligands'_movable_protons_are_on": {"O": 1}, "most_positive_proton": {"on": "O", "ωB97M-V_charge_e": 0.394, "B3LYP-D4_bond_length_Å": 0.971}, "ωB97M-V_most_negative_donor's_charge_e": -0.85, "ωB97M-V_levels_eV": {"highest filled": -8.121, "lowest empty": 1.699}, "ωB97M-V_dipole_D": 3.72, "ωB97M-V_SMD_solvation_energy_kJ_per_mol": -365.7, "B3LYP-D4_zero_point_energy_kJ_per_mol": 34.9, "symmetry_number": 1, "searched": {"relaxations by the learned potential": 88, "constitutions ranked by DFT": 1, "forms that DFT began to relax": 3}, "its_clusters_with_outer_waters": [{"hydrogen_bonds_given_to_the_outer_waters": 1, "hydrogen_bonds_taken_from_them": 5, "ωB97M-V_charge_on_them_e": -0.4, "ωB97M-V_chemical_potential_less_that_with_no_outer_waters_kJ_per_mol": -34.4}, {"hydrogen_bonds_given_to_the_outer_waters": 1, "hydrogen_bonds_taken_from_them": 5, "ωB97M-V_charge_on_them_e": -0.4, "ωB97M-V_chemical_potential_less_that_with_no_outer_waters_kJ_per_mol": -32.3}, {"hydrogen_bonds_given_to_the_outer_waters": 1, "hydrogen_bonds_taken_from_them": 4, "ωB97M-V_charge_on_them_e": -0.36, "ωB97M-V_chemical_potential_less_that_with_no_outer_waters_kJ_per_mol": -36.6}]}, {"species": "[La(HO₂)₃(H₂O)₃]", "spin": "singlet", "coordination_number": 9, "shape": "irregular, and nearest to tricapped trigonal prismatic", "bonds_to_the_centre": [{"donor": "O of HO₂", "B3LYP-D4_lengths_Å": [2.451, 2.452, 2.452], "ωB97M-V_bond_orders": [0.41, 0.41, 0.41]}, {"donor": "OH of HO₂", "B3LYP-D4_lengths_Å": [2.655, 2.661, 2.662], "ωB97M-V_bond_orders": [0.2, 0.2, 0.2]}, {"donor": "H₂O", "B3LYP-D4_lengths_Å": [2.702, 2.705, 2.708], "ωB97M-V_bond_orders": [0.22, 0.22, 0.21]}], "ωB97M-V_charges_e": {"La": 1.59, "HO₂, on average": -0.65, "H₂O, on average": 0.12}, "the_ligands'_movable_protons_are_on": {"O, bound to the centre": 3}, "most_positive_proton": {"on": "O", "ωB97M-V_charge_e": 0.424, "B3LYP-D4_bond_length_Å": 0.97}, "ωB97M-V_levels_eV": {"highest filled": -9.082, "lowest empty": 0.492}, "ωB97M-V_dipole_D": 13.04, "ωB97M-V_SMD_solvation_energy_kJ_per_mol": -293.6, "B3LYP-D4_zero_point_energy_kJ_per_mol": 306.9, "symmetry_number": 1.5, "searched": {"relaxations by the learned potential": 1320, "constitutions ranked by DFT": 192, "forms that DFT began to relax": 34}, "other_forms": [{"form": "[La(HO₂)₃(H₂O)₂]", "spin": "singlet", "shape": "square antiprismatic", "donors": {"OH of HO₂": 3, "O of HO₂": 3, "H₂O": 2}, "the_ligands'_movable_protons_are_on": {"O, bound to the centre": 3}, "free_energy_above_it_with_no_outer_waters_kJ_per_mol": {"ωB97M-V": 2.2, "PBE0-D3(BJ)": -1.7, "r²SCAN-D4": 2.7, "LC-ωPBE-D3(BJ)": -1.8}}, {"form": "[La(HO₂)₃(H₂O)₃]", "spin": "singlet", "shape": "dodecahedral", "donors": {"O of HO₂": 3, "OH of HO₂": 2, "H₂O": 3}, "the_ligands'_movable_protons_are_on": {"O, bound to the centre": 2, "O": 1}, "free_energy_above_it_with_no_outer_waters_kJ_per_mol": {"ωB97M-V": 21.0, "PBE0-D3(BJ)": 16.8, "r²SCAN-D4": 18.7, "LC-ωPBE-D3(BJ)": 20.6}}], "B3LYP-D4_harmonic_wavenumbers_cm⁻¹": "64i 27 37 46 51 58 64 70 75 81 83 84 92 99 106 180 192 193 201 207 217 252 272 277 318 319 326 336 339 360 385 401 408 877 878 879 1248 1249 1252 1565 1572 1573 3731 3731 3733 3761 3762 3762 3838 3839 3840", "B3LYP-D4_atoms_Å": "La 0.000 0.000 0.000; O -0.037 2.219 1.043; O 0.072 2.635 -0.371; O 0.282 -0.030 -2.646; O 1.527 -0.293 -1.896; O -2.557 0.322 -0.639; O -2.170 -1.078 -0.371; O 2.488 -0.031 1.054; O -0.478 -0.476 2.622; O 0.466 -2.621 0.481; H 0.992 2.941 -0.448; H 0.039 -0.903 -3.001; H -2.661 0.350 -1.606; H 2.505 0.055 2.020; H 3.000 -0.834 0.868; H -0.655 0.333 3.128; H -1.268 -1.025 2.753; H 0.671 -2.827 1.407; H 1.210 -2.986 -0.024", "its_clusters_with_outer_waters": [{"hydrogen_bonds_given_to_the_outer_waters": 9, "hydrogen_bonds_taken_from_them": 9, "ωB97M-V_charge_on_them_e": -0.05, "B3LYP-D4_bonds_to_the_centre_Å": {"O of HO₂": [2.475, 2.481, 2.502], "OH of HO₂": [2.629, 2.664, 2.687], "H₂O": [2.673, 2.68, 2.69]}, "ωB97M-V_chemical_potential_less_that_with_no_outer_waters_kJ_per_mol": -42.3}], "the_first_cluster's_B3LYP-D4_atoms_Å": "La 0.000 0.000 0.000; O -0.650 2.082 1.182; O 0.014 2.687 0.023; O 0.930 -0.164 -2.491; O 1.960 0.179 -1.500; O -2.232 0.436 -1.318; O -2.172 -0.944 -0.806; O 2.077 0.109 1.678; O -0.967 -0.893 2.346; O 0.827 -2.543 0.171; H 0.925 2.873 0.379; H 1.040 -1.143 -2.612; H -2.060 0.339 -2.292; H 1.750 0.080 2.606; H 2.664 -0.671 1.548; H -0.525 -0.433 3.095; H -1.911 -0.608 2.295; H 0.263 -3.065 0.792; H 1.738 -2.546 0.547; O 0.726 0.378 4.081; H 0.630 1.363 4.013; H 0.961 0.183 5.000; O 3.805 -1.660 -1.695; H 3.141 -0.895 -1.662; H 4.617 -1.299 -2.081; O 0.473 2.972 3.378; H -0.078 3.629 3.827; H -0.026 2.702 2.544; O -3.492 -0.331 1.472; H -3.078 -0.621 0.612; H -3.513 0.656 1.414; O -1.553 0.075 -3.958; H -0.623 0.302 -3.776; H -1.581 -0.900 -3.808; O -1.629 -2.503 -2.953; H -1.814 -1.998 -2.113; H -0.684 -2.728 -2.908; O -0.911 -3.590 1.992; H -0.523 -4.072 2.738; H -0.975 -2.650 2.290; O -3.272 2.414 1.219; H -2.270 2.372 1.179; H -3.474 2.936 2.009; O 2.435 2.854 1.284; H 2.020 3.141 2.120; H 2.476 1.875 1.381; O 3.441 -2.153 0.929; H 3.756 -2.031 -0.005; H 4.070 -2.745 1.366; O -6.027 -1.348 1.721; H -5.109 -0.985 1.649; H -6.064 -1.752 2.600; O 1.321 -2.891 -2.486; H 2.289 -2.763 -2.493; H 1.104 -2.916 -1.522"}], "run_times": ["a search by a learned potential (OrbMol-v2, with a cheap continuum), with single points by B3LYP-D4 in C-PCM water in PySCF, 3 runs (3 to 28 atoms): 18 to 925 s each on 8 vCPUs (AMD EPYC).", "relaxation of the likeliest forms by B3LYP-D4 in C-PCM water, in PySCF, 7 runs (22 to 28 atoms): 243 to 1,323 s each on 8 vCPUs (AMD EPYC, Intel Xeon).", "a search by a learned potential (OrbMol-v2, with a cheap continuum), with single points and forces by B3LYP-D4 in C-PCM water in PySCF, 2 runs (28 to 31 atoms): 941 to 1,154 s each on 8 vCPUs (AMD EPYC).", "relaxation of the likeliest forms by B3LYP-D4 in C-PCM water, in PySCF, 5 runs (28 to 31 atoms): 538 to 1,586 s each on 16 vCPUs (AMD EPYC).", "a search by a learned potential (OrbMol-v2, with a cheap continuum and a closed-shell stand-in for the centre), with single points by B3LYP-D4 in C-PCM water in PySCF (28 atoms): 1,459 s on 8 vCPUs (AMD EPYC).", "a search by a learned potential (OrbMol-v2, with a cheap continuum and a closed-shell stand-in for the centre), with single points and forces by B3LYP-D4 in C-PCM water in PySCF, 2 runs (28 atoms): 989 to 2,058 s each on 8 vCPUs (AMD EPYC, Intel Xeon).", "relaxation of the likeliest forms by B3LYP-D4 in C-PCM water, in PySCF, 2 runs (3 atoms): 17 to 31 s each on 4 vCPUs (AMD EPYC).", "vibrations by B3LYP-D4 in C-PCM water, in PySCF, 2 runs (3 atoms): 5 to 7 s each on 4 vCPUs (AMD EPYC).", "def2-TZVPD single points in PySCF, in four functionals in SMD water, and in ωB97M-V also in C-PCM and a vacuum, 28 runs (3 to 28 atoms): 11 to 1,894 s each on 4 vCPUs (AMD EPYC, Intel Xeon).", "vibrations by B3LYP-D4 in C-PCM water, in PySCF, 6 runs (16 to 25 atoms): 262 to 765 s each on 16 vCPUs (AMD EPYC, Intel Xeon).", "a search of outer waters by a learned potential (OrbMol-v2, with a cheap continuum), 7 runs (39 to 61 atoms): 526 to 1,238 s each on 32 vCPUs (AMD EPYC).", "relaxation with outer waters by B3LYP-D4 in C-PCM water, in PySCF, 11 runs (39 to 61 atoms): 289 to 1,489 s each on 16 vCPUs (AMD EPYC, Intel Xeon).", "a search of outer waters by a learned potential (OrbMol-v2, with a cheap continuum), with a closed-shell stand-in for the centre, 4 runs (55 to 61 atoms): 915 to 2,045 s each on 32 vCPUs (AMD EPYC, Intel Xeon).", "def2-TZVPD single points in PySCF, in three functionals in SMD water, 4 runs (55 to 61 atoms): 775 to 1,113 s each on 32 vCPUs (AMD EPYC).", "vibrations with outer waters by B3LYP-D4 in C-PCM water, in PySCF, 8 runs (39 to 58 atoms): 663 to 2,426 s each on 32 vCPUs (AMD EPYC, Intel Xeon).", "def2-TZVPD single points in PySCF, in three functionals in SMD water, 3 runs (39 atoms): 1,070 to 1,214 s each on 8 vCPUs (AMD EPYC).", "a search by a learned potential (OrbMol-v2, with a cheap continuum), with single points by B3LYP-D4 in C-PCM water in PySCF (31 atoms): 710 s on 16 vCPUs (AMD EPYC).", "a search by a learned potential (OrbMol-v2, with a cheap continuum), with single points and forces by B3LYP-D4 in C-PCM water in PySCF, 2 runs (28 to 31 atoms): 542 to 741 s each on 16 vCPUs (AMD EPYC, Intel Xeon).", "a search by a learned potential (OrbMol-v2, with a cheap continuum and a closed-shell stand-in for the centre), with single points by B3LYP-D4 in C-PCM water in PySCF (28 atoms): 552 s on 16 vCPUs (AMD EPYC).", "a search by a learned potential (OrbMol-v2, with a cheap continuum and a closed-shell stand-in for the centre), with single points and forces by B3LYP-D4 in C-PCM water in PySCF, 2 runs (28 atoms): 635 to 980 s each on 16 vCPUs (AMD EPYC, Intel Xeon).", "def2-TZVPD single points in PySCF, in four functionals in SMD water, and in ωB97M-V also in C-PCM and a vacuum, 3 runs (28 to 31 atoms): 725 to 868 s each on 8 vCPUs (AMD EPYC)."]}